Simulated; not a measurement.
{"formula": "InGa7Sb8", "space_group": "F-43m", "property": "quasiparticle band gap", "method": {"name": "G₀W₀ from HSE06, without phonons or spin–orbit coupling, but for the values that name the coupling", "program": "dft", "known_error": "In our tests on six crystals whose gaps in r²SCAN are too narrow to start from, G₀W₀ from HSE06 without spin–orbit coupling was 0.1 to 0.5 eV wider than the measured gap."}, "notes": ["Whether the gap is direct is left open, since the calculated cell is nearly 8 copies of a smaller one, whose bands it folds together.", "For the gap with spin–orbit coupling, each band edge is moved as the coupling moves it in r²SCAN.", "The DFT code gives the quasiparticle levels, and our own scripts extrapolate them in plane waves and k-points and interpolate them onto a denser mesh of k-points."], "structure": {"cell": {"a": 12.317}, "sites": [["In", "4a", 0, 0, 0], ["Ga", "4b", 0.5, 0.5, 0.5], ["Ga", "24g", 0.0002, 0.25, 0.25], ["Sb", "16e", 0.375, 0.375, 0.375], ["Sb", "16e", 0.8707, 0.8707, 0.8707]], "relaxed_in": "r²SCAN+rVV10", "starting_structure": "an ordered model of a disordered alloy, made by putting other elements into a structure from the Materials Project or the Crystallography Open Database and relaxing it with the learned potential PET-OMat"}, "values": {"band_gap_eV": 0.7, "gap_type": null, "least_direct_gap_eV": null, "numerical_error_eV": 0.06, "quasiparticle_weight_at_valence_top": 0.78, "quasiparticle_weight_at_conduction_bottom": 0.78, "gap_between_the_same_states_in_HSE06_eV": 0.6, "gap_between_the_same_states_with_bare_exchange_eV": 4.8, "band_gap_with_spin_orbit_eV": 0.49}, "ground_state": {"method": "r²SCAN+rVV10", "program": "dft", "energy_above_hull_meV_per_atom": 10, "band_gap_eV": 0.26, "band_gap_with_spin_orbit_eV": 0.0, "magnetic_order": "none"}, "notes_on_the_results": {"notes": ["On 64 k-points, with the screening and the empty bands cut off at 100 eV, G₀W₀'s gap is an unconverged 0.85 eV. Extrapolating the mesh, from 27 and 64 points, changes that by +0.01 eV. Extrapolating the basis, by runs with harder PAW files and cutoffs of up to 260 eV on a coarser mesh, and by a remainder that is fitted to higher cutoffs in small cells, changes it by −0.16 eV. The numerical error is about ±0.06 eV, mostly from the basis.", "With the coupling, r²SCAN's least direct gap is 0.06 eV. Its bands are taken not to be inverted, since the states on the gap's two sides don't exchange their weights on the elements."]}, "run_times": {"this_property": ["G₀W₀@HSE06 quasiparticle energies with their ground state, 4 runs (16 atoms): from 48 s (1 k-point, 1,309 bands, 105 eV screening cutoff) to 2.0 min (3×3×3 k-mesh, 1,173 bands, 100 eV screening cutoff) on 16 vCPUs (AMD EPYC), summing to 4.8 min.", "G₀W₀@HSE06 quasiparticle energies with their ground state (16 atoms, 1 k-point, 1,173 bands, 100 eV screening cutoff): 35 s on 4 vCPUs (AMD EPYC).", "G₀W₀@HSE06 quasiparticle energies with their ground state, 2 runs (16 atoms): 1.8 min (1 k-point, 4,615 bands, 260 eV screening cutoff) and 3.8 min (4×4×4 k-mesh, 1,173 bands, 100 eV screening cutoff) on 60 vCPUs (Intel Xeon).", "r²SCAN+rVV10 single point with band energies, 2 runs (16 atoms, 4×4×4 k-mesh): 15 s (bands at 3 k-points) and 20 s (bands at 4 k-points) on 4 vCPUs.", "r²SCAN single point, 2 runs (16 atoms): 11 s (3×3×3 k-mesh) and 11 s (5×5×5 k-mesh) on 4 vCPUs (AMD EPYC).", "r²SCAN single point with band energies, 4 runs (16 atoms): from 8 s (4×4×4 k-mesh, bands at 2 k-points) to 17 s (4×4×4 k-mesh, bands at 20 k-points) on 4 vCPUs (AMD EPYC), summing to 50 s.", "r²SCAN+SOC single point with band energies, 2 runs (16 atoms, 3×3×3 k-mesh): 14 s (with a search for the band edges over many further k-points) and 16 s (bands at 6 k-points) on 16 vCPUs (AMD EPYC).", "Together these used 7.1 vCPU-hours."]}}